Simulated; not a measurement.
{"formula": "ZnS", "space_group": "R3m", "property": "spin–orbit splittings at the band edges", "method": {"name": "r²SCAN with spin–orbit coupling", "program": "dft", "known_error": "In our tests on 11 semiconductors with no atom heavier than tellurium, r²SCAN's split-off energies were typically 5% under the measured ones (in Carrier and Wei, arXiv:cond-mat/0403409), while its gaps are usually too narrow, and its spin splittings have had only one test against measurement (Sakano et al., arXiv:1205.3005)."}, "notes": ["The bands, and so the gap, were made self-consistent with spin–orbit coupling, with no atom moved.", "The remaining notes are on the crystal's structure and ground state.", "The gap in r²SCAN is typically 20 to 30% too narrow, by our tests."], "values": {"r²SCAN_gap_without_the_coupling_eV": 2.72, "r²SCAN_gap_with_the_coupling_eV": 2.7, "valence_top_at": "Γ", "conduction_bottom_at": "Γ", "valence_spin_splitting_meV": 0, "valence_spin_splitting_coefficient_α_eV_Å": "under 0.05", "conduction_spin_splitting_meV": 0, "conduction_spin_splitting_coefficient_α_eV_Å": "under 0.05"}, "measured": ["Measured on ZnS (phase not stated): band gap 3.6 eV (300 K).", "Measured on ZnS (zincblende, F-43m): band gap 3.7 eV (300 K).", "Measured on ZnS (sphalerite, F-43m): band gap 3.6 eV."], "structure": {"cell": {"a": 3.81, "c": 168.144}, "sites": [["Zn", "3a", 0, 0, 0], ["Zn", "3a", 0, 0, 0.0371], ["Zn", "3a", 0, 0, 0.0741], ["Zn", "3a", 0, 0, 0.1297], ["Zn", "3a", 0, 0, 0.1667], ["Zn", "3a", 0, 0, 0.2222], ["Zn", "3a", 0, 0, 0.2593], ["Zn", "3a", 0, 0, 0.3148], ["Zn", "3a", 0, 0, 0.3889], ["Zn", "3a", 0, 0, 0.4445], ["Zn", "3a", 0, 0, 0.5186], ["Zn", "3a", 0, 0, 0.5741], ["Zn", "3a", 0, 0, 0.6297], ["Zn", "3a", 0, 0, 0.6852], ["Zn", "3a", 0, 0, 0.7593], ["Zn", "3a", 0, 0, 0.8149], ["Zn", "3a", 0, 0, 0.8704], ["Zn", "3a", 0, 0, 0.9445], ["S", "3a", 0, 0, 0.0232], ["S", "3a", 0, 0, 0.0603], ["S", "3a", 0, 0, 0.1158], ["S", "3a", 0, 0, 0.1528], ["S", "3a", 0, 0, 0.2084], ["S", "3a", 0, 0, 0.2454], ["S", "3a", 0, 0, 0.301], ["S", "3a", 0, 0, 0.375], ["S", "3a", 0, 0, 0.4306], ["S", "3a", 0, 0, 0.5047], ["S", "3a", 0, 0, 0.5602], ["S", "3a", 0, 0, 0.6158], ["S", "3a", 0, 0, 0.6713], ["S", "3a", 0, 0, 0.7454], ["S", "3a", 0, 0, 0.801], ["S", "3a", 0, 0, 0.8565], ["S", "3a", 0, 0, 0.9306], ["S", "3a", 0, 0, 0.9861]], "relaxed_in": "r²SCAN", "starting_structure": "a calculated one from the Materials Project"}, "ground_state": {"method": "r²SCAN", "program": "dft", "energy_above_hull_meV_per_atom": 0, "magnetic_order": "none"}, "notes_on_the_results": {"notes": ["Without the coupling, the conduction edge at Γ has three levels within 232 meV. With it, the second pair of levels there lies 217 meV higher than the first, and the third 232 meV higher. The closest fit to one threefold level has a split-off energy of under 1 meV. That doesn't count as a value, since unrelated levels can fit so small an energy by chance.", "Without the coupling, the valence edge isn't a threefold level that lies clear of the other bands, so it gets no split-off energy.", "Spins at the valence edge: the band's two branches lie within 1 meV of each other. Near Γ they have no splitting that is linear in k, or one with a coefficient under 0.05 eV Å. The fit gives about 0.006, which is too small to be resolved here.", "Spins at the conduction edge: the band's two branches lie within 1 meV of each other. Near Γ they have no splitting that is linear in k, or one with a coefficient under 0.05 eV Å."]}, "run_times": {"this_property": ["r²SCAN+SOC single point with band energies (36 atoms, 49 k-points, with a search for the band edges over many further k-points): 4.1 min on 16 vCPUs (Intel Xeon)."]}}